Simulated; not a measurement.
{"material": "amorphous SiO₂/largely crystalline HfO₂ with an oxide layer of 75% Tm and 25% C", "family": "dipole layers between amorphous silica and largely crystalline hafnia", "design": {"dopant": "Tm", "codopant": "C", "share": 25}, "added_cations_1e14_per_cm2": {"C": 1.81, "Tm": 5.44}, "method": "Learned potentials made this structure. NEP89 quenched the two films, and PET-MAD relaxed them, and then, with every mass set to 25 u, melted the middle of the stack at 5000 K, held it at 3200 K for 4.5 ps, cooled it to 1400 K in 9 ps and then to 100 K, and relaxed it. r²SCAN in our DFT code at 500 eV (PAW, Γ point, dipole correction) then relaxed it for up to 12 steps, towards 0.12 eV/Å. Atoms tagged 0 stayed where the potentials put them, and those tagged 2 moved as one body. The undoped stacks' and crystalline oxides' values were calculated beforehand in our DFT code, with the same PAW files. A threshold shift is the vacuum step of a blank, which is the same stack with a layer of HfO₂, less this stack's. The learned potential is poor for open 4f shells, so it melted Lu in place of Tm, and only the DFT relaxation tells the two apart. There Tm is trivalent, with its 4f electrons held in the core, so their levels are left out of the gap. In trials with C alone, no chain of bonds joined the silica to the hafnia in 12 of 16 cells. The shift of such a cell is that of two separate faces with the oxide between them, and not of a bonded gate stack. About half of the carbon was free CO₂.", "check_against_measurements": "This method missed its check: for six elements, differences between mean shifts were 0.32 V off, where 0.25 was allowed and predicting no change gives 0.44. That supports a large change's direction, and not its size. The other quantities are unchecked. No measured shift was compared for C. No measured shift was compared for Tm.", "limits": "There is no silicon channel, gate metal or fixed charge, and the layer was put at the interface by hand. The potentials have no explicit long-range electrostatics. PET-MAD's energies favour large dipoles more than r²SCAN's do, so it probably exaggerates differences between layers. The slab's free faces can set its gap. The melt's height is fixed by an assumed volume for each oxide, which the added thickness mostly repeats.", "note": "This is one small glass. Its step scatters from glass to glass by 0.6 to 1.2 V, depending on the layer, so only the mean of many is a prediction. A state's shares are as our DFT code divides it among the atoms, and another division would give other shares.", "caution": "Some of these results are doubtful; see the notes after them.", "zero_of_the_shifts": "The blank only adds HfO₂ to HfO₂, which should shift nothing, yet its vacuum step lies 0.26 ± 0.05 V from that of the stack with no layer, for an unknown cause. So the zero of these shifts is unsure by about that much, and those from the blank were mostly more negative than the measured ones.", "threshold_shift_of_all_cells_V": {"mean": -0.318, "standard_error": 0.092, "cells": 124, "mean_from_the_stack_with_no_layer": -0.047}, "r2SCAN": {"vacuum_step_hafnia_less_silica_eV": -1.788, "slab_gap_eV": 4.016, "highest_filled_state_shares": {"O": 0.95, "Si": 0.01, "Hf": 0.01, "C": 0.01, "Tm": 0.01}, "lowest_empty_state_shares": {"O": 0.4, "Si": 0.0, "Hf": 0.6, "C": 0.0, "Tm": 0.0}, "threshold_shift_V": 0.392, "largest_force_left_eV_per_angstrom": 0.122, "dopants": {"C": {"effective_coordination_number": 2.92, "oxygen_bond_angstrom": 1.282, "share_of_its_oxygens_on_Si": 0.0, "share_of_its_oxygens_on_Hf": 0.33}, "Tm": {"effective_coordination_number": 5.12, "oxygen_bond_angstrom": 2.221, "share_of_its_oxygens_on_Si": 0.3, "share_of_its_oxygens_on_Hf": 0.67}}, "Si_O_Si_bridges": 44, "oxygens_on_one_Si": 8, "O_O_bonds": 0}, "structure_from_the_learned_potentials": {"cell_angstrom": [10.5, 10.5, 30.0], "elements": "O O Si O Si O O O O O Si Si O O O O O O O Si O O Si O O O O O Si O O O O Si O Si O Si O O Si O O O Si O O O Si O Si Si Si Si Si O O O O O O O O O Si Si Si Si O Si O Si O O O Hf O O O O O O O Hf Hf O O O O O Hf Hf O O O O O O Hf Hf O O Hf O Hf O O Hf Hf O Hf Hf O O Hf O Hf O O Hf O O O O O O Hf O Hf O O Hf O O O Hf O Hf Hf O O Hf Hf O O O O O C O O Tm O Tm O C Tm O Tm O Tm O Tm O O", "tags": "111011001000011111000100110010101011101010011011010000000011000001111111212212121112222111212211112111111221122112221222212122221122111211222112111111111111111111111", "positions_angstrom": [[2.406, 3.448, 12.15], [10.432, 4.662, 9.97], [1.365, 0.663, 9.59], [2.556, 7.418, 8.958], [2.14, 1.883, 12.313], [6.614, 9.771, 13.38], [2.048, 0.667, 8.13], [3.734, 3.728, 6.197], [1.302, 9.615, 10.071], [0.396, 8.59, 7.913], [4.088, 7.032, 8.607], [5.14, 9.681, 7.078], [4.251, 5.845, 7.52], [7.478, 0.171, 15.822], [4.372, 8.38, 11.898], [9.235, 3.398, 13.35], [0.231, 7.273, 10.214], [9.119, 0.159, 18.747], [7.866, 5.01, 7.808], [4.957, 4.532, 6.881], [5.914, 10.472, 8.28], [8.223, 0.004, 9.542], [1.022, 4.642, 8.771], [4.654, 8.32, 7.817], [8.786, 1.982, 11.204], [6.482, 8.856, 10.432], [7.579, 8.41, 8.109], [7.849, 2.363, 8.547], [9.479, 1.927, 12.689], [9.134, 9.117, 6.036], [0.581, 1.623, 12.714], [1.551, 3.405, 7.859], [6.843, 4.441, 10.1], [1.189, 8.236, 9.261], [4.042, 6.685, 14.337], [0.152, 5.899, 11.08], [6.39, 6.554, 11.82], [7.139, 3.821, 8.627], [4.419, 4.799, 11.482], [9.204, 5.132, 5.665], [2.79, 4.739, 11.271], [6.347, 9.361, 6.003], [3.873, 10.435, 6.405], [2.448, 4.775, 9.665], [5.534, 7.727, 11.064], [7.524, 7.031, 5.922], [6.935, 4.196, 12.522], [2.271, 1.31, 10.781], [2.306, 0.413, 6.547], [4.582, 0.138, 15.389], [7.704, 5.474, 6.259], [7.001, 9.549, 9.103], [0.225, 5.644, 6.052], [2.143, 3.384, 6.317], [7.676, 8.526, 6.483], [5.615, 3.677, 8.098], [6.231, 4.824, 5.853], [2.024, 1.841, 5.814], [4.982, 6.761, 9.866], [10.416, 1.39, 9.348], [0.423, 7.21, 5.596], [0.58, 5.734, 7.646], [1.295, 9.807, 5.881], [1.266, 4.502, 5.488], [0.193, 8.676, 6.321], [6.049, 4.995, 11.407], [8.402, 4.755, 13.0], [8.813, 1.487, 9.648], [9.374, 5.713, 12.079], [7.856, 10.14, 14.275], [6.073, 8.148, 15.459], [4.0, 1.667, 14.964], [9.195, 6.879, 22.677], [4.004, 3.089, 20.197], [7.445, 9.632, 24.451], [5.698, 8.343, 24.071], [9.118, 5.857, 18.91], [2.199, 4.359, 22.488], [8.802, 8.84, 14.777], [3.949, 1.949, 24.51], [0.66, 8.544, 17.191], [3.994, 10.221, 20.802], [9.711, 6.164, 16.305], [9.201, 3.101, 24.076], [0.446, 0.515, 22.977], [5.703, 4.351, 22.491], [0.451, 1.949, 24.504], [2.826, 8.333, 15.136], [9.467, 2.719, 19.288], [7.218, 3.121, 20.382], [9.196, 8.344, 24.07], [5.862, 9.544, 20.336], [3.942, 9.634, 24.445], [7.446, 7.192, 24.498], [9.066, 3.984, 16.215], [0.221, 8.284, 20.108], [2.133, 0.112, 18.766], [7.81, 8.269, 17.441], [7.447, 5.76, 22.971], [0.496, 1.359, 18.775], [7.456, 0.344, 20.869], [0.472, 5.147, 20.74], [3.961, 6.953, 18.307], [6.197, 0.093, 18.609], [2.121, 9.464, 20.357], [3.944, 7.194, 24.497], [3.947, 4.389, 24.443], [2.4, 4.303, 20.314], [7.817, 7.112, 15.59], [0.442, 9.635, 24.442], [3.945, 5.762, 22.971], [7.218, 6.708, 18.833], [7.355, 5.615, 20.77], [7.451, 1.947, 24.512], [3.947, 0.515, 22.983], [0.448, 4.39, 24.439], [5.532, 4.287, 20.388], [5.701, 9.602, 22.493], [2.198, 6.882, 22.673], [5.701, 3.098, 24.078], [2.2, 1.63, 22.689], [7.682, 8.283, 20.231], [5.696, 6.876, 22.681], [0.684, 4.551, 16.406], [2.194, 9.605, 22.487], [9.199, 4.354, 22.488], [2.2, 3.101, 24.073], [5.7, 1.626, 22.696], [5.894, 9.675, 16.785], [8.82, 0.778, 13.613], [9.198, 1.63, 22.692], [7.448, 0.513, 22.984], [5.49, 7.873, 19.302], [6.887, 2.663, 17.589], [3.908, 5.588, 20.911], [2.196, 8.346, 24.067], [5.446, 5.453, 18.751], [7.605, 1.684, 19.057], [0.446, 5.764, 22.966], [7.451, 4.388, 24.446], [9.191, 9.605, 22.491], [9.063, 4.424, 20.323], [9.203, 9.485, 20.435], [0.447, 7.194, 24.493], [2.569, 7.784, 19.408], [2.493, 5.392, 18.566], [0.462, 0.36, 20.784], [5.063, 2.869, 15.083], [9.931, 4.881, 16.293], [7.937, 5.542, 14.338], [2.84, 1.866, 16.102], [2.3, 9.954, 16.722], [6.974, 5.824, 16.873], [2.446, 3.775, 17.014], [0.41, 0.791, 16.889], [3.332, 7.134, 15.254], [0.599, 6.872, 18.5], [1.664, 2.981, 18.816], [4.74, 8.883, 13.841], [1.619, 5.782, 11.826], [9.454, 9.722, 16.752], [3.197, 1.347, 13.479], [6.862, 3.867, 15.944], [3.151, 6.444, 16.374], [4.123, 8.843, 17.386]]}, "structure_after_r2SCAN": {"cell_angstrom": [10.5, 10.5, 30.0], "elements": "O O Si O Si O O O O O Si Si O O O O O O O Si O O Si O O O O O Si O O O O Si O Si O Si O O Si O O O Si O O O Si O Si Si Si Si Si O O O O O O O O O Si Si Si Si O Si O Si O O O Hf O O O O O O O Hf Hf O O O O O Hf Hf O O O O O O Hf Hf O O Hf O Hf O O Hf Hf O Hf Hf O O Hf O Hf O O Hf O O O O O O Hf O Hf O O Hf O O O Hf O Hf Hf O O Hf Hf O O O O O C O O Tm O Tm O C Tm O Tm O Tm O Tm O O", "tags": "111011001000011111000100110010101011101010011011010000000011000001111111212212121112222111212211112111111221122112221222212122221122111211222112111111111111111111111", "positions_angstrom": [[2.324, 3.485, 12.179], [10.416, 4.658, 9.96], [1.322, 0.657, 9.561], [2.556, 7.418, 8.958], [2.002, 1.927, 12.261], [6.213, 10.224, 13.257], [2.048, 0.667, 8.13], [3.734, 3.728, 6.197], [1.302, 9.618, 10.072], [0.396, 8.59, 7.913], [4.088, 7.032, 8.607], [5.14, 9.681, 7.078], [4.251, 5.845, 7.52], [7.151, 0.416, 15.714], [4.301, 8.424, 11.776], [9.192, 3.539, 13.326], [0.212, 7.283, 10.184], [8.812, 0.359, 18.556], [7.866, 5.01, 7.808], [4.957, 4.532, 6.881], [5.914, 10.472, 8.28], [8.2, 0.014, 9.58], [1.022, 4.642, 8.771], [4.654, 8.32, 7.817], [8.746, 2.093, 11.155], [6.495, 8.836, 10.43], [7.579, 8.41, 8.109], [7.849, 2.363, 8.547], [9.366, 2.057, 12.663], [9.134, 9.117, 6.036], [0.454, 1.673, 12.698], [1.551, 3.405, 7.859], [6.822, 4.459, 10.093], [1.189, 8.236, 9.261], [3.69, 6.888, 14.158], [0.105, 5.918, 11.047], [6.323, 6.558, 11.834], [7.139, 3.821, 8.627], [4.363, 4.801, 11.485], [9.204, 5.132, 5.665], [2.736, 4.766, 11.285], [6.347, 9.361, 6.003], [3.873, 10.435, 6.405], [2.426, 4.785, 9.678], [5.508, 7.733, 11.043], [7.524, 7.031, 5.922], [6.869, 4.197, 12.506], [2.175, 1.371, 10.747], [2.306, 0.413, 6.547], [4.212, 0.377, 15.449], [7.704, 5.474, 6.259], [7.001, 9.549, 9.103], [0.225, 5.644, 6.052], [2.143, 3.384, 6.317], [7.676, 8.526, 6.483], [5.615, 3.677, 8.098], [6.231, 4.824, 5.853], [2.024, 1.841, 5.814], [4.995, 6.74, 9.851], [10.377, 1.368, 9.31], [0.423, 7.21, 5.596], [0.58, 5.734, 7.646], [1.295, 9.807, 5.881], [1.266, 4.502, 5.488], [0.193, 8.676, 6.321], [5.989, 5.001, 11.382], [8.313, 4.862, 12.94], [8.788, 1.497, 9.64], [9.295, 5.789, 12.006], [7.496, 10.422, 14.154], [5.665, 8.426, 15.177], [3.752, 1.876, 14.865], [8.869, 7.061, 22.52], [3.694, 3.274, 20.059], [7.119, 9.814, 24.293], [5.372, 8.525, 23.913], [8.773, 6.073, 18.762], [1.873, 4.541, 22.33], [8.381, 9.056, 14.585], [3.623, 2.131, 24.352], [0.379, 8.766, 17.057], [3.667, 10.438, 20.658], [9.223, 6.61, 16.18], [8.875, 3.282, 23.918], [0.121, 0.697, 22.819], [5.377, 4.533, 22.333], [0.125, 2.131, 24.347], [2.523, 8.54, 15.026], [9.162, 2.912, 19.158], [6.9, 3.311, 20.232], [8.87, 8.526, 23.912], [5.533, 9.766, 20.178], [3.616, 9.815, 24.288], [7.12, 7.373, 24.34], [8.83, 4.361, 16.157], [-0.097, 8.518, 19.952], [1.829, 0.326, 18.608], [7.349, 8.507, 17.212], [7.121, 5.942, 22.813], [0.188, 1.564, 18.594], [7.145, 0.545, 20.718], [0.153, 5.334, 20.578], [3.664, 7.15, 18.204], [5.864, 0.33, 18.475], [1.79, 9.675, 20.196], [3.618, 7.375, 24.339], [3.621, 4.57, 24.285], [2.092, 4.471, 20.163], [7.364, 7.343, 15.336], [0.116, 9.816, 24.284], [3.619, 5.944, 22.813], [6.892, 6.917, 18.654], [7.028, 5.814, 20.622], [7.125, 2.129, 24.354], [3.622, 0.697, 22.825], [0.123, 4.572, 24.281], [5.221, 4.482, 20.237], [5.375, 9.784, 22.335], [1.872, 7.064, 22.515], [5.375, 3.279, 23.92], [1.874, 1.811, 22.531], [7.397, 8.506, 19.985], [5.371, 7.057, 22.523], [0.283, 5.219, 16.719], [1.868, 9.787, 22.33], [8.873, 4.536, 22.33], [1.874, 3.283, 23.916], [5.374, 1.808, 22.538], [5.608, 9.843, 16.674], [8.6, 0.975, 13.572], [8.872, 1.812, 22.534], [7.122, 0.694, 22.826], [5.161, 8.055, 19.241], [6.626, 2.934, 17.447], [3.589, 5.774, 20.756], [1.87, 8.527, 23.909], [5.156, 5.652, 18.606], [7.3, 1.896, 18.897], [0.12, 5.946, 22.808], [7.126, 4.57, 24.288], [8.865, 9.787, 22.333], [8.743, 4.63, 20.161], [8.89, 9.71, 20.273], [0.121, 7.376, 24.335], [2.244, 7.989, 19.266], [2.25, 5.588, 18.456], [0.144, 0.587, 20.62], [4.886, 3.002, 14.875], [9.546, 5.366, 16.311], [7.761, 5.732, 14.187], [2.512, 2.276, 15.84], [2.03, 10.145, 16.575], [6.57, 6.05, 16.643], [2.056, 4.128, 16.842], [0.12, 0.984, 16.712], [3.03, 7.332, 15.104], [0.318, 7.058, 18.332], [1.344, 3.199, 18.621], [4.346, 9.251, 13.65], [1.558, 5.805, 11.822], [9.149, 9.904, 16.564], [3.064, 1.308, 13.383], [6.619, 4.069, 15.74], [2.869, 6.634, 16.233], [3.843, 9.0, 17.283]]}, "notes_on_the_results": {"known_limit": "Where our DFT code holds a lanthanide's 4f shell in the core, it uses pslibrary's PAW files with an added f projector. That projector was set by agreement with VASP, so a repeat in VASP isn't wholly independent. "}, "run_times": ["melt and quench of 2 cells with the learned potential PET-MAD, 64 runs (165 atoms): 2,733 to 6,020 s each on 4 vCPUs (AMD EPYC).", "r²SCAN relaxation in our DFT code, 126 runs (165 atoms): 150 to 1,183 s each on 16 vCPUs (AMD EPYC, Intel Xeon).", "HSE06 single point in our DFT code, 4 runs (165 atoms): 540 to 1,807 s each on 16 vCPUs (AMD EPYC, Intel Xeon)."]}